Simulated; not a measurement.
{"formula": "FePtGaO6", "space_group": "P-31c", "property": "a calculation that gave no result", "of": {"calculation": "magnetocrystalline anisotropy", "settings": {"functional": "r2SCAN", "self-consistent": false}}, "method": {"name": "magnetocrystalline anisotropy, for the crystal as relaxed in r²SCAN+U (U = 2.5 eV on Fe)", "program": "dft"}, "notes": ["The remaining notes are on the crystal's structure and ground state.", "With spin–orbit coupling a gap in r²SCAN+U is usually too narrow, so it needn't be nearer the real one than the gap without.", "The magnetic orders were compared without spin–orbit coupling, which is strong on Pt, and can change which is lowest.", "r²SCAN+U can choose the wrong magnetic order, or give one to a crystal that really has none."], "caution": "The crystal's structure or ground state is in some doubt; see the notes after the results.", "structure": {"cell": {"a": 5.024, "c": 8.572}, "sites": [["Fe", "2b", 0, 0, 0], ["Pt", "2c", "1/3", "2/3", 0.25], ["Ga", "2d", "2/3", "1/3", 0.25], ["O", "12i", 0.0009, 0.3424, 0.1281]], "relaxed_in": "r²SCAN+U (U = 2.5 eV on Fe)", "starting_structure": "a calculated one from the Alexandria database"}, "ground_state": {"method": "r²SCAN+U", "program": "dft", "energy_above_hull_meV_per_atom": 143, "magnetic_order": "antiferromagnetic", "kind_of_order_is_decided_in_this_method": false}, "notes_on_the_results": {"notes": ["The anisotropy is not settled, since the spins' response to spin–orbit coupling comes out unstable. An unstable response may be the method's fault, or the calculated collinear order may be no minimum.", "The remaining notes are on the crystal's structure and ground state.", "In its magnetic order, a distortion shifts atoms by up to 0.06 Å, which is averaged out in the structure that is given.", "The crystal has moments on Pt, which has no U, and in our tests on such compounds so narrow a gap in r²SCAN+U was typically a seventh of HSE06's."]}, "run_times": {"this_calculation": ["r²SCAN single point with force-theorem magnetic anisotropy, stopped by an error, 3 runs (18 atoms, 81 k-points, spin-polarised): 35 to 63 s each on 16 vCPUs (AMD EPYC), summing to 2.4 min."]}}